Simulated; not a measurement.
{"formula": "TiCo", "space_group": "Pm-3m", "property": "relaxed structure and ground state", "method": {"name": "vdW-DF-cx", "program": "VASP 6.6.1", "in_general": "The crystal is relaxed with density functional theory in VASP, a plane-wave PAW code, using vdW-DF-cx, a nonlocal van der Waals functional, with spin. DFT starts from a learned potential's guess (PET-MAD or PET-OMat) where that lies near the starting structure, and from the starting structure too where the guess goes far. A few collinear magnetic orders are tried wherever a moment survives, and the relaxation keeps the starting symmetry unless such an order lowers it. All this is at 0 K, for perfectly ordered crystals, without zero-point energy, spin–orbit coupling or a Hubbard U. VASP gives the energies, forces and stresses, and our own optimiser moves the atoms and the cell, with the stress corrected for the finite cutoff.", "caveats": ["This functional's exchange is a GGA's, which makes a magnetic insulator's gap far too narrow, or closes it. In our test rev-vdW-DF2 gave NiCl₂ 1.0 eV, where HSE06 gave 4.2."]}, "notes": ["This functional's exchange is a GGA's, which makes a magnetic insulator's gap far too narrow, or closes it. In our test rev-vdW-DF2 gave NiCl₂ 1.0 eV, where HSE06 gave 4.2."], "structure": {"cell": {"a": 2.945}, "sites": [["Ti", "1a", 0, 0, 0], ["Co", "1b", 0.5, 0.5, 0.5]], "relaxed_in": "vdW-DF-cx", "starting_structure": "a calculated one from the Materials Project", "before_relaxation": {"space_group": "Pm-3m", "cell": {"a": 2.986}, "sites": [["Ti", "1a", 0, 0, 0], ["Co", "1b", 0.5, 0.5, 0.5]]}}, "values": {"volume_Å3_per_atom": 12.77, "density_g_per_cm3": 6.95, "formation_energy_eV_per_atom": -0.407, "band_gap_eV": 0.0, "magnetic_order": "ferromagnetic", "net_spin_moment_μB_per_formula_unit": 0.75, "largest_atomic_spin_moment_μB": 0.79}, "notes_on_the_results": {"notes": ["Relaxed TiCo: space group Pm-3m, 2 atoms in the primitive cell, 12.77 Å³ per atom, 6.95 g/cm³", "Neighbours: Ti has 8 Co at 2.55 Å and 6 Ti at 2.94 Å. Co has 8 Ti at 2.55 Å and 6 Co at 2.94 Å.", "Formation energy: −0.407 eV per atom, from ω-Ti (space group P6/mmm; vdW-DF-cx puts this form 14 meV per atom lower than hcp Ti) and ferromagnetic hcp Co (space group P6_3/mmc).", "Magnetism: ferromagnetic, with a net moment of 0.75 μB per formula unit (μ₀M = 0.342 T). The moments within atomic spheres, whose radii are about 0.4 of each atom's shortest bond and so grow with it, are Co 0.79 μB.", "This is the lowest state found from five collinear starts. On the structure relaxed from parallel spins, rougher runs with fewer k-points give the states these energies in meV per Co, by the share of Co–Co pairs that are opposed: parallel, −14.5; all at 2.94 Å (0.4 μB on Co), −5.1; 2/3 at 2.94 Å (0.3 μB on Co), −0.8; 1/3 at 2.94 Å (0.2 μB on Co), −0.5; no moments, 0. With each relaxed and with the full k-points, the best other state lies 15.6 meV per Co higher.", "Band gap (vdW-DF-cx): none, so it is a metal. The density of states at the Fermi level, averaged over about 0.1 eV, is 1.04 per eV per atom. Its spin polarisation is 22%, in favour of the majority spin."]}, "run_times": {"this_calculation": ["VASP, vdW-DF-cx single point, 17 runs: from 13 s (2 atoms, 1,458 k-points, light settings) to 9.7 min (8 atoms, 1,372 k-points, spin-polarised) on 16 vCPUs, summing to 36 min.", "The learned potential PET-OMat, finite-difference Hessian to precondition DFT's relaxation, 16 runs: from 6 s (4 atoms) to 10 s (2 atoms) on 4 vCPUs (AMD EPYC), summing to 2.1 min.", "VASP, vdW-DF-cx relaxation, 17 runs: from 68 s (2 atoms, 4,394 k-points, 3 steps) to 39 min (8 atoms, 196 k-points, spin-polarised, 8 steps) on 16 vCPUs, summing to 2.2 h.", "VASP, vdW-DF-cx relaxation, unconverged, 2 runs (2 atoms, spin-polarised, 26 steps): 7.8 min (5,488 k-points) and 11 min (4,394 k-points) on 16 vCPUs (AMD EPYC).", "VASP, vdW-DF-cx single point with band energies (2 atoms, 4,394 k-points, bands at 176 k-points, spin-polarised): 53 s on 16 vCPUs (AMD EPYC).", "Together these used 51 vCPU-hours."]}}